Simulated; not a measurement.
{"formula": "Sr2Au4Zn3Ge", "space_group": "P-4m2", "property": "Mössbauer parameters", "of": {"nucleus": "197Au"}, "method": {"name": "r²SCAN", "program": "dft", "known_error": "Those of linear gold(I) were 11 to 38% too small, and those of square-planar gold(III) up to 1.9 mm/s off, most of all where the measured one is near zero."}, "notes": ["Spin–orbit coupling is left out, which can move the gradients at and beside Au. In our tests it moved some heavy elements' by next to nothing, and Bi's in Bi₂Se₃ by over half.", "The line was fitted to shifts from −1.47 to +2.45 mm/s, so one outside that range may be further off."], "values": {"sites": {"Au1": {"isomer_shift_mm_per_s": null, "quadrupole_splitting_mm_per_s": 2.12, "Vzz_1e21_V_per_m2": 19.9, "asymmetry": 0, "Vzz_axis": "along c"}, "Au2": {"isomer_shift_mm_per_s": null, "quadrupole_splitting_mm_per_s": 1.89, "Vzz_1e21_V_per_m2": 17.8, "asymmetry": 0, "Vzz_axis": "along c"}, "Au3": {"isomer_shift_mm_per_s": null, "quadrupole_splitting_mm_per_s": 1.78, "Vzz_1e21_V_per_m2": 16.1, "asymmetry": 0.52, "Vzz_axis": "at right angles to c"}}}, "structure": {"cell": {"a": 4.573, "c": 10.165}, "sites": [["Sr", "2g", 0, 0.5, 0.2493], ["Au", "1a", 0, 0, 0], ["Au", "1b", 0.5, 0.5, 0], ["Au", "2g", 0, 0.5, 0.6259], ["Zn", "1c", 0.5, 0.5, 0.5], ["Zn", "2g", 0, 0.5, 0.877], ["Ge", "1d", 0, 0, 0.5]], "relaxed_in": "r²SCAN", "starting_structure": "a calculated one from the Alexandria database"}, "ground_state": {"method": "r²SCAN", "program": "dft", "energy_above_hull_meV_per_atom": 34, "magnetic_order": "none"}, "notes_on_the_results": {"notes": ["The parameters are for atoms at rest. Velocities are for the γ ray of 77.3 keV. The splitting has the sign of eQVzz, for the ground level's tabulated quadrupole moment Q of +547 mb (Stone, IAEA, INDC(NDS)-0833, 2021). A site's number counts its element's sites in the structure's order.", "At Au1 the isomer shift comes out as +4.65 mm/s.", "At Au2 the isomer shift comes out as +4.48 mm/s.", "At Au3 the isomer shift comes out as +4.57 mm/s.", "By Löwdin's projections in the DFT code, Au1's d orbitals hold 9.77 electrons, and dxy + dx²−y² − (dxz + dyz)/2 − dz² is 0.00, with z along the axis of Vzz; Au2's d orbitals hold 9.77 electrons, and dxy + dx²−y² − (dxz + dyz)/2 − dz² is 0.00, with z along the axis of Vzz; Au3's d orbitals hold 9.65 electrons, and dxy + dx²−y² − (dxz + dyz)/2 − dz² is −0.01, with z along the axis of Vzz. These counts move charge from anions to cations, so they compare only between sites with like neighbours, and to about 0.03 electron. A positive imbalance makes Vzz more positive, but uneven p orbitals, which aren't counted, often outweigh it.", "The isomer shift is against a source in Pt, from the density at the nucleus by a straight line that is fitted to the measured shifts of 12 sites. It misses those by nearly a fifth of their range, so the shift isn't given as a value."]}, "run_times": {"this_property": ["r²SCAN single point with electric field gradients (10 atoms, 1,960 k-points): 4.6 min on 4 vCPUs (Intel Xeon).", "r²SCAN single point with electric field gradients on a coarser k-mesh as a check (10 atoms, 968 k-points): 1.8 min on 4 vCPUs (Intel Xeon).", "r²SCAN single point (10 atoms, 432 k-points): 48 s on 4 vCPUs (AMD EPYC).", "Together these used 29 vCPU-minutes."]}}